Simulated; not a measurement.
{"formula": "Pd5SnSi", "space_group": "P4/mmm", "property": "phonon-limited electrical resistivity", "method": {"name": "Harmonic phonons and their coupling to the electrons by linear response in r²SCAN, without spin–orbit coupling, and then the Boltzmann equation, whose result our own script scales to the converged plasma energy", "program": "dft", "known_error": "In our tests it gave 0.35 to 1.6 times the measured resistivities of 37 compounds, and typically 0.85 times."}, "notes": ["The mesh of phonons stands for a supercell 12 Å wide. The electrons' smearing of 0.4 eV, with which the phonons were calculated, can hide a weak charge-density wave. For the sums over the Fermi surface, the phonons and their coupling were interpolated onto a much denser mesh.", "The resistivity that is given without an axis is the inverse of the conductivity's mean over directions, the mean free path is a mean too, and the plasma energy a root mean square.", "In our tests on 20 superconductors, λ in r²SCAN was typically 1.5 times the value inferred from experiment."], "structure": {"cell": {"a": 3.972, "c": 6.944}, "sites": [["Pd", "1a", 0, 0, 0], ["Pd", "4i", 0, 0.5, 0.2957], ["Sn", "1c", 0.5, 0.5, 0], ["Si", "1b", 0, 0, 0.5]], "relaxed_in": "r²SCAN", "starting_structure": "a calculated one from the Materials Project"}, "values": {"resistivity_300K_microohm_cm": 13, "resistivity_by_axis_300K_microohm_cm": {"a": 14, "c": 11}, "resistivity_rise_300K_percent_per_K": 0.35, "resistivity_77K_microohm_cm": 2.4, "resistivity_of_8nm_wire_along_best_of_three_axes_300K_microohm_cm": 47, "current_weighted_mean_free_path_300K_nm": 24, "drude_lifetime_300K_fs": 31, "electronic_thermal_conductivity_by_wiedemann_franz_300K_W_per_m_K": 58, "plasma_energy_eV": 3.5, "plasma_energy_by_axis_eV": {"a": 3.5, "c": 3.7}, "root_mean_square_fermi_speed_1e6_m_per_s": 0.72, "states_of_both_spins_at_fermi_level_per_eV_per_atom": 0.15, "electron_phonon_coupling_lambda": 0.13, "transport_electron_phonon_coupling": 0.14, "phonon_energy_below_which_half_of_the_transport_coupling_lies_meV": 12, "phonon_energy_below_which_half_of_the_resistivity_at_77K_lies_meV": 10}, "ground_state": {"method": "r²SCAN", "program": "dft", "energy_above_hull_meV_per_atom": 0, "magnetic_order": "none"}, "notes_on_the_results": {"notes": ["In μΩ cm, the resistivity is 1207 times the transport coupling, λ_tr, over the square of the plasma energy in eV, times 0.97 for how fully 300 K excites the phonons, and times 0.97 for the rest: the current favours the states that scatter least, and the bands change within kT of the Fermi level. The rise with temperature and the value at 77 K are by Ziman's formula, which at 77 K lay 10 to 80% above the full Boltzmann equation in our tests.", "The wire is a square one along c, the best of three directions at right angles, whose walls scatter every electron diffusely. Wires in other directions may differ: in our two tests on cubic metals, they gave up to 7% more in NiAl, and about twice as much in ReO₃.", "The mean free path isn't scaled to the converged plasma energy, and its convergence with the mesh for the Fermi surface wasn't checked. With an eighth of the points on the mesh for the Fermi surface, the resistivity comes out 2% lower, and changes by up to 2% along single directions, and the wire's differs by under 1%. The full mesh's density of states is within 3% of the converged one. The phonons' own mesh wasn't refined. At q = (0.5, 0, 0), q = (0.5, 0, 0.5), q = (0.5, 0.5, 0) and q = (0.5, 0.5, 0.5) in the reciprocal axes of the cell that is given, where a distortion would double the primitive cell, the phonons are merely interpolated, so an instability there could be missed."]}, "run_times": {"this_property": ["r²SCAN single point, 2 runs (7 atoms): 7 s (96 k-points) and 16 s (810 k-points) on 4 vCPUs (AMD EPYC).", "r²SCAN relaxation (7 atoms, 384 k-points, 2 steps): 13 s on 4 vCPUs (AMD EPYC).", "r²SCAN DFPT electron–phonon coupling with its ground state, Boltzmann resistivity and Eliashberg equations (7 atoms, 486 k-points, 18-point q-mesh, 9,216-point fine k- and q-mesh): 6.8 min on 60 vCPUs (Intel Xeon).", "Together these used 6.8 vCPU-hours."]}}